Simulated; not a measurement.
{"material": "amorphous Zr₀.₉La₀.₁O₁.₁₉N₀.₅₁ on GaN", "family": "amorphous insulators on GaN and silicon carbide", "design": {"channel": "GaN", "host": "Zr", "guest": "La", "share": 0.1, "nitrogen": 0.3}, "what": "one periodic stack of amorphous Zr₀.₉La₀.₁O₁.₁₉N₀.₅₁ and GaN(0001), with two interfaces", "formula": "Ga120La4Zr36H18N142O54", "method": "Quenched from the melt with the learned potential PET-MAD, and partly relaxed in r²SCAN with the channel's inner planes held. The barriers use this stack's line-up, HSE06 edges for the channel, and dielectric-dependent PBE0 edges for the vibrating glass. The channel is two mirrored halves, whose backs are capped with hydrogen and face each other across a gap.", "check_against_measurements": {"summary": "Barriers for holes were compared with 18 photoemission values from three groups, mostly of simple oxides on GaN. A change of insulator within one group's values was 0.63 eV off, against 1.03 eV for predicting no change, but among the metal oxides alone it was hardly better than predicting no change. Barriers for electrons failed the same check (1.6 eV off, no better than no change), and oxynitrides, the interface's own dipole and the other properties are unchecked.", "properties": {"barrier for holes": {"bar": "missed, with an error in a change of 0.63 eV, where 0.5 was allowed and predicting no change gives 1.03", "least_change_taken_as_resolved": "0.65 eV"}}, "failed": {"barrier for electrons": "an error in a change of 1.63 eV, against a bar of 0.50 and 1.60 for predicting no change"}}, "known_limit": "Against 12 measured cases on GaN and SiC, ten of this method's conduction edges were within about 0.8 eV, as often high as low. MgO's was about 3 eV too low, and that of an oxide of Al and Ti 1.5 eV too high. So a change in the barrier for electrons between insulators was no better than predicting none.", "caveats": ["By our own rule, a cell is partly crystallised if its cations' strongest Bragg peak is over half a perfect crystal's. Glassy ones have 0.15 to 0.4 of it, and some lie between.", "The hybrid's gaps of these glasses can miss those of real films by about 2 eV either way. Silica's is 9.9 eV against a measured 8.9 (Afanas'ev and Stesmans, 2000), and MgO's barriers on GaN are 2.3 eV for holes and 0.1 for electrons, against a measured 1.2 and 2.8 (Supardan and colleagues, 2019)."], "against_photoemission": "This very pair wasn't compared. In the check's ZrO₂ on GaN, the insulator's conduction edge over the channel's valence edge is 0.32 eV below one group's measured value, and the barrier for holes is 0.75 eV above one group's measured value. Nitrogen moves the valence edge, and this design may miss by another amount.", "quench_ps": 13.8, "partly_crystallised": false, "strongest_bragg_peak_of_the_cations": 0.439, "barriers_ev": {"electrons": 0.903, "holes": -0.306}, "r2scan_gap_at_one_k_point_ev": 1.842, "largest_force_left_ev_angstrom": 0.057, "structure_from_learned_potential": {"lattice_angstrom": [[9.567, 5.524, 0.0], [-9.567, 5.524, 0.0], [0.0, 0.0, 45.499]], "sites_fractional": [["Ga", 0.9976, 0.5012, 0.6175], ["Ga", 0.1662, 0.8319, 0.6081], ["Ga", 0.0034, 0.008, 0.6178], ["Ga", 0.1674, 0.3404, 0.6158], ["Ga", 0.3401, 0.675, 0.6172], ["Ga", 0.3348, 0.1669, 0.6193], ["Ga", 0.4943, 0.4965, 0.6158], ["Ga", 0.6734, 0.8406, 0.6182], ["Ga", 0.5035, 0.0023, 0.6176], ["Ga", 0.6699, 0.3392, 0.6166], ["Ga", 0.8329, 0.6666, 0.6155], ["Ga", 0.8372, 0.1709, 0.6179], ["N", 0.1679, 0.6662, 0.6017], ["N", 0.3355, 0.0008, 0.6034], ["N", 0.1718, 0.1725, 0.6036], ["N", 0.3345, 0.5063, 0.6019], ["N", 0.5064, 0.8398, 0.6028], ["N", 0.4991, 0.3314, 0.6032], ["N", 0.6651, 0.6679, 0.6033], ["N", 0.837, 0.0043, 0.6024], ["N", 0.6672, 0.1694, 0.6034], ["N", 0.8346, 0.5029, 0.6015], ["N", 0.0003, 0.8374, 0.6032], ["N", 0.9996, 0.3367, 0.6023], ["Ga", 0.1667, 0.664, 0.5586], ["Ga", 0.3362, 0.0026, 0.559], ["Ga", 0.1676, 0.1676, 0.5602], ["Ga", 0.3335, 0.5008, 0.5593], ["Ga", 0.5013, 0.8343, 0.5599], ["Ga", 0.5001, 0.333, 0.5599], ["Ga", 0.6657, 0.6671, 0.5599], ["Ga", 0.8333, 0.0006, 0.5599], ["Ga", 0.6674, 0.1671, 0.5601], ["Ga", 0.8335, 0.4998, 0.5592], ["Ga", 0.9979, 0.8341, 0.5588], ["Ga", 0.9995, 0.3332, 0.5597], ["N", 0.0, 0.5, 0.5455], ["N", 0.1667, 0.8333, 0.5455], ["N", 0.0, 0.0, 0.5455], ["N", 0.1667, 0.3333, 0.5455], ["N", 0.3333, 0.6667, 0.5455], ["N", 0.3333, 0.1667, 0.5455], ["N", 0.5, 0.5, 0.5455], ["N", 0.6667, 0.8333, 0.5455], ["N", 0.5, 0.0, 0.5455], ["N", 0.6667, 0.3333, 0.5455], ["N", 0.8333, 0.6667, 0.5455], ["N", 0.8333, 0.1667, 0.5455], ["Ga", 0.0, 0.5, 0.5025], ["Ga", 0.1667, 0.8333, 0.5025], ["Ga", 0.0, 0.0, 0.5025], ["Ga", 0.1667, 0.3333, 0.5025], ["Ga", 0.3333, 0.6667, 0.5025], ["Ga", 0.3333, 0.1667, 0.5025], ["Ga", 0.5, 0.5, 0.5025], ["Ga", 0.6667, 0.8333, 0.5025], ["Ga", 0.5, 0.0, 0.5025], ["Ga", 0.6667, 0.3333, 0.5025], ["Ga", 0.8333, 0.6667, 0.5025], ["Ga", 0.8333, 0.1667, 0.5025], ["N", 0.1667, 0.6667, 0.4884], ["N", 0.3333, 1.0, 0.4884], ["N", 0.1667, 0.1667, 0.4884], ["N", 0.3333, 0.5, 0.4884], ["N", 0.5, 0.8333, 0.4884], ["N", 0.5, 0.3333, 0.4884], ["N", 0.6667, 0.6667, 0.4884], ["N", 0.8333, 1.0, 0.4884], ["N", 0.6667, 0.1667, 0.4884], ["N", 0.8333, 0.5, 0.4884], ["N", 0.0, 0.8333, 0.4884], ["N", 1.0, 0.3333, 0.4884], ["Ga", 0.1667, 0.6667, 0.4454], ["Ga", 0.3333, 1.0, 0.4454], ["Ga", 0.1667, 0.1667, 0.4454], ["Ga", 0.3333, 0.5, 0.4454], ["Ga", 0.5, 0.8333, 0.4454], ["Ga", 0.5, 0.3333, 0.4454], ["Ga", 0.6667, 0.6667, 0.4454], ["Ga", 0.8333, 1.0, 0.4454], ["Ga", 0.6667, 0.1667, 0.4454], ["Ga", 0.8333, 0.5, 0.4454], ["Ga", 0.0, 0.8333, 0.4454], ["Ga", 1.0, 0.3333, 0.4454], ["N", 0.0, 0.5, 0.4314], ["N", 0.1667, 0.8333, 0.4314], ["N", 0.0, 0.0, 0.4314], ["N", 0.1667, 0.3333, 0.4314], ["N", 0.3333, 0.6667, 0.4314], ["N", 0.3333, 0.1667, 0.4314], ["N", 0.5, 0.5, 0.4314], ["N", 0.6667, 0.8333, 0.4314], ["N", 0.5, 0.0, 0.4314], ["N", 0.6667, 0.3333, 0.4314], ["N", 0.8333, 0.6667, 0.4314], ["N", 0.8333, 0.1667, 0.4314], ["Ga", 0.0, 0.5, 0.3883], ["Ga", 0.1667, 0.8333, 0.3883], ["Ga", 0.0, 0.0, 0.3883], ["Ga", 0.1667, 0.3333, 0.3883], ["Ga", 0.3333, 0.6667, 0.3883], ["Ga", 0.3333, 0.1667, 0.3883], ["Ga", 0.5, 0.5, 0.3883], ["Ga", 0.6667, 0.8333, 0.3883], ["Ga", 0.5, 0.0, 0.3883], ["Ga", 0.6667, 0.3333, 0.3883], ["Ga", 0.8333, 0.6667, 0.3883], ["Ga", 0.8333, 0.1667, 0.3883], ["N", 0.1667, 0.6667, 0.3743], ["N", 0.3333, 1.0, 0.3743], ["N", 0.1667, 0.1667, 0.3743], ["N", 0.3333, 0.5, 0.3743], ["N", 0.5, 0.8333, 0.3743], ["N", 0.5, 0.3333, 0.3743], ["N", 0.6667, 0.6667, 0.3743], ["N", 0.8333, 1.0, 0.3743], ["N", 0.6667, 0.1667, 0.3743], ["N", 0.8333, 0.5, 0.3743], ["N", 0.0, 0.8333, 0.3743], ["N", 1.0, 0.3333, 0.3743], ["H", 0.3333, 1.0, 0.3519], ["H", 0.1667, 0.1667, 0.3519], ["H", 0.3333, 0.5, 0.3519], ["H", 0.5, 0.8333, 0.3519], ["H", 0.6667, 0.6667, 0.3519], ["H", 0.6667, 0.1667, 0.3519], ["H", 0.8333, 0.5, 0.3519], ["H", 0.0, 0.8333, 0.3519], ["H", 1.0, 0.3333, 0.3519], ["Ga", 0.0014, 0.5016, 0.0073], ["Ga", 0.1746, 0.8368, 0.9975], ["Ga", 0.0013, 0.999, 0.9978], ["Ga", 0.173, 0.3414, 0.0002], ["Ga", 0.3364, 0.6653, 0.0003], ["Ga", 0.3262, 0.1656, 0.9989], ["Ga", 0.5012, 0.4971, 0.9985], ["Ga", 0.6655, 0.8332, 0.0099], ["Ga", 0.5061, 0.0071, 0.9992], ["Ga", 0.6671, 0.3349, 0.9969], ["Ga", 0.843, 0.6749, 0.9995], ["Ga", 0.8419, 0.1692, 0.9976], ["N", 0.1705, 0.6684, 0.014], ["N", 0.337, 0.0033, 0.0135], ["N", 0.1611, 0.1685, 0.0141], ["N", 0.3407, 0.5029, 0.0146], ["N", 0.4989, 0.8356, 0.0151], ["N", 0.4995, 0.3314, 0.013], ["N", 0.6697, 0.6655, 0.0135], ["N", 0.8355, 0.9999, 0.0145], ["N", 0.675, 0.1727, 0.0133], ["N", 0.8339, 0.5033, 0.0136], ["N", 0.0079, 0.8369, 0.0138], ["N", 0.004, 0.336, 0.0146], ["Ga", 0.1685, 0.669, 0.0576], ["Ga", 0.3338, 0.0009, 0.0564], ["Ga", 0.1663, 0.1667, 0.0567], ["Ga", 0.3344, 0.5, 0.0572], ["Ga", 0.4977, 0.8342, 0.0583], ["Ga", 0.4996, 0.3321, 0.0561], ["Ga", 0.6666, 0.6636, 0.0578], ["Ga", 0.8368, 0.0029, 0.0578], ["Ga", 0.668, 0.1679, 0.0561], ["Ga", 0.8312, 0.4995, 0.0574], ["Ga", 0.0019, 0.8346, 0.0565], ["Ga", 0.0005, 0.3318, 0.0578], ["N", 0.0, 0.5, 0.0711], ["N", 0.1667, 0.8333, 0.0711], ["N", 0.0, 0.0, 0.0711], ["N", 0.1667, 0.3333, 0.0711], ["N", 0.3333, 0.6667, 0.0711], ["N", 0.3333, 0.1667, 0.0711], ["N", 0.5, 0.5, 0.0711], ["N", 0.6667, 0.8333, 0.0711], ["N", 0.5, 0.0, 0.0711], ["N", 0.6667, 0.3333, 0.0711], ["N", 0.8333, 0.6667, 0.0711], ["N", 0.8333, 0.1667, 0.0711], ["Ga", 0.0, 0.5, 0.1142], ["Ga", 0.1667, 0.8333, 0.1142], ["Ga", 0.0, 0.0, 0.1142], ["Ga", 0.1667, 0.3333, 0.1142], ["Ga", 0.3333, 0.6667, 0.1142], ["Ga", 0.3333, 0.1667, 0.1142], ["Ga", 0.5, 0.5, 0.1142], ["Ga", 0.6667, 0.8333, 0.1142], ["Ga", 0.5, 0.0, 0.1142], ["Ga", 0.6667, 0.3333, 0.1142], ["Ga", 0.8333, 0.6667, 0.1142], ["Ga", 0.8333, 0.1667, 0.1142], ["N", 0.1667, 0.6667, 0.1282], ["N", 0.3333, 1.0, 0.1282], ["N", 0.1667, 0.1667, 0.1282], ["N", 0.3333, 0.5, 0.1282], ["N", 0.5, 0.8333, 0.1282], ["N", 0.5, 0.3333, 0.1282], ["N", 0.6667, 0.6667, 0.1282], ["N", 0.8333, 1.0, 0.1282], ["N", 0.6667, 0.1667, 0.1282], ["N", 0.8333, 0.5, 0.1282], ["N", 0.0, 0.8333, 0.1282], ["N", 1.0, 0.3333, 0.1282], ["Ga", 0.1667, 0.6667, 0.1712], ["Ga", 0.3333, 1.0, 0.1712], ["Ga", 0.1667, 0.1667, 0.1712], ["Ga", 0.3333, 0.5, 0.1712], ["Ga", 0.5, 0.8333, 0.1712], ["Ga", 0.5, 0.3333, 0.1712], ["Ga", 0.6667, 0.6667, 0.1712], ["Ga", 0.8333, 1.0, 0.1712], ["Ga", 0.6667, 0.1667, 0.1712], ["Ga", 0.8333, 0.5, 0.1712], ["Ga", 0.0, 0.8333, 0.1712], ["Ga", 1.0, 0.3333, 0.1712], ["N", 0.0, 0.5, 0.1853], ["N", 0.1667, 0.8333, 0.1853], ["N", 0.0, 0.0, 0.1853], ["N", 0.1667, 0.3333, 0.1853], ["N", 0.3333, 0.6667, 0.1853], ["N", 0.3333, 0.1667, 0.1853], ["N", 0.5, 0.5, 0.1853], ["N", 0.6667, 0.8333, 0.1853], ["N", 0.5, 0.0, 0.1853], ["N", 0.6667, 0.3333, 0.1853], ["N", 0.8333, 0.6667, 0.1853], ["N", 0.8333, 0.1667, 0.1853], ["Ga", 0.0, 0.5, 0.2283], ["Ga", 0.1667, 0.8333, 0.2283], ["Ga", 0.0, 0.0, 0.2283], ["Ga", 0.1667, 0.3333, 0.2283], ["Ga", 0.3333, 0.6667, 0.2283], ["Ga", 0.3333, 0.1667, 0.2283], ["Ga", 0.5, 0.5, 0.2283], ["Ga", 0.6667, 0.8333, 0.2283], ["Ga", 0.5, 0.0, 0.2283], ["Ga", 0.6667, 0.3333, 0.2283], ["Ga", 0.8333, 0.6667, 0.2283], ["Ga", 0.8333, 0.1667, 0.2283], ["N", 0.1667, 0.6667, 0.2424], ["N", 0.3333, 1.0, 0.2424], ["N", 0.1667, 0.1667, 0.2424], ["N", 0.3333, 0.5, 0.2424], ["N", 0.5, 0.8333, 0.2424], ["N", 0.5, 0.3333, 0.2424], ["N", 0.6667, 0.6667, 0.2424], ["N", 0.8333, 1.0, 0.2424], ["N", 0.6667, 0.1667, 0.2424], ["N", 0.8333, 0.5, 0.2424], ["N", 0.0, 0.8333, 0.2424], ["N", 1.0, 0.3333, 0.2424], ["H", 0.3333, 1.0, 0.2648], ["H", 0.1667, 0.1667, 0.2648], ["H", 0.3333, 0.5, 0.2648], ["H", 0.5, 0.8333, 0.2648], ["H", 0.6667, 0.6667, 0.2648], ["H", 0.6667, 0.1667, 0.2648], ["H", 0.8333, 0.5, 0.2648], ["H", 0.0, 0.8333, 0.2648], ["H", 1.0, 0.3333, 0.2648], ["Zr", 0.5135, 0.8349, 0.6847], ["Zr", 0.8541, 0.5246, 0.6844], ["Zr", 0.384, 0.3607, 0.8496], ["O", 0.7461, 0.3342, 0.7129], ["Zr", 0.3561, 0.5227, 0.9289], ["O", 0.1611, 0.0502, 0.7096], ["Zr", 0.3908, 0.3736, 0.7699], ["Zr", 0.3481, 0.6583, 0.8677], ["Zr", 0.3754, 0.9274, 0.7665], ["O", 0.8231, 0.6313, 0.7658], ["O", 0.1944, 0.3762, 0.9597], ["O", 0.3335, 0.9817, 0.8081], ["O", 0.4483, 0.8657, 0.859], ["O", 0.0242, 0.659, 0.7111], ["O", 0.0129, 0.3625, 0.8203], ["N", 0.1712, 0.2844, 0.8528], ["Zr", 0.6817, 0.1798, 0.6792], ["O", 0.3547, 0.6698, 0.9603], ["O", 0.6334, 0.8007, 0.8459], ["O", 0.9586, 0.6989, 0.9032], ["O", 0.3568, 0.6365, 0.8203], ["O", 0.0068, 0.0205, 0.6579], ["O", 0.1779, 0.3732, 0.6562], ["N", 0.8414, 0.907, 0.7278], ["Zr", 0.152, 0.562, 0.8039], ["O", 0.1991, 0.4979, 0.8982], ["Zr", 0.7982, 0.2151, 0.8109], ["O", 0.0155, 0.6594, 0.8078], ["Zr", 0.1168, 0.8855, 0.8104], ["O", 0.7694, 0.3845, 0.8213], ["O", 0.3521, 0.9647, 0.9012], ["O", 0.4956, 0.5889, 0.7658], ["O", 0.278, 0.1582, 0.9601], ["Zr", 0.7292, 0.999, 0.7552], ["Zr", 0.3621, 0.6484, 0.7417], ["O", 0.6591, 0.1498, 0.7723], ["Zr", 0.387, 0.0067, 0.8546], ["O", 0.1639, 0.8485, 0.8534], ["Zr", 0.0487, 0.0167, 0.7442], ["N", 0.9856, 0.9818, 0.9562], ["O", 0.1469, 0.5884, 0.8514], ["La", 0.4114, 0.1925, 0.9195], ["N", 0.8767, 0.1273, 0.8454], ["La", 0.2714, 0.9447, 0.6914], ["N", 0.3443, 0.7007, 0.6584], ["N", 0.4406, 0.2195, 0.8633], ["O", 0.682, 0.0291, 0.7102], ["La", 0.2766, 0.2809, 0.6897], ["O", 0.64, 0.2238, 0.9019], ["O", 0.3167, 0.2789, 0.8087], ["Zr", 0.5891, 0.2583, 0.7443], ["La", 0.7523, 0.8998, 0.9358], ["Zr", 0.6674, 0.313, 0.8641], ["N", 0.2164, 0.4789, 0.7183], ["Zr", 0.6812, 0.9932, 0.8643], ["O", 0.1265, 0.0381, 0.905], ["Zr", 0.0301, 0.6682, 0.7548], ["O", 0.5059, 0.0089, 0.6606], ["N", 0.6842, 0.8409, 0.6604], ["N", 0.87, 0.1669, 0.957], ["N", 0.189, 0.8291, 0.9562], ["N", 0.6753, 0.3502, 0.9553], ["Zr", 0.7044, 0.7053, 0.7417], ["O", 0.329, 0.1409, 0.6595], ["Zr", 0.176, 0.5329, 0.6766], ["Zr", 0.6382, 0.6428, 0.6756], ["O", 0.6869, 0.0215, 0.9074], ["Zr", 0.1058, 0.1877, 0.937], ["O", 0.4502, 0.5477, 0.874], ["Zr", 0.7489, 0.5382, 0.8052], ["O", 0.1724, 0.214, 0.7614], ["O", 0.6472, 0.6762, 0.9153], ["N", 0.4292, 0.0703, 0.7329], ["Zr", 0.0934, 0.2115, 0.8094], ["O", 0.693, 0.3496, 0.6574], ["N", 0.5266, 0.0079, 0.9579], ["O", 0.831, 0.8896, 0.8845], ["O", 0.3638, 0.8065, 0.7166], ["O", 0.6616, 0.4786, 0.8899], ["N", 0.0019, 0.5223, 0.6585], ["O", 0.7261, 0.8277, 0.7804], ["O", 0.5163, 0.5053, 0.9574], ["Zr", 0.7056, 0.1782, 0.9396], ["N", 0.5805, 0.5464, 0.8245], ["Zr", 0.8718, 0.0307, 0.6844], ["O", 0.2198, 0.4413, 0.7793], ["Zr", 0.368, 0.8493, 0.9351], ["O", 0.8173, 0.6506, 0.6562], ["N", 0.9066, 0.1482, 0.7771], ["Zr", 0.9963, 0.6459, 0.8643], ["O", 0.9896, 0.4591, 0.7648], ["O", 0.8387, 0.662, 0.8453], ["N", 0.1153, 0.8863, 0.7636], ["O", 0.8514, 0.6887, 0.9583], ["O", 0.0006, 0.1974, 0.9006], ["Zr", 0.6969, 0.531, 0.9345], ["Zr", 0.5572, 0.7075, 0.8067], ["O", 0.4806, 0.4792, 0.657], ["Zr", 0.0599, 0.3323, 0.7475], ["N", 0.0489, 0.016, 0.824], ["Zr", 0.0528, 0.8607, 0.9326], ["O", 0.0091, 0.1873, 0.7139], ["O", 0.4262, 0.7306, 0.909], ["N", 0.8312, 0.1664, 0.6595], ["N", 0.5461, 0.6988, 0.712], ["O", 0.4392, 0.3287, 0.7307], ["N", 0.6244, 0.1227, 0.842], ["N", 0.2337, 0.7075, 0.7683], ["O", 0.3051, 0.3283, 0.9139], ["Zr", 0.0398, 0.3556, 0.8699], ["O", 0.7265, 0.5892, 0.7091], ["Zr", 0.6808, 0.6687, 0.871], ["Zr", 0.0115, 0.056, 0.8683], ["O", 0.8955, 0.4302, 0.8741], ["O", 0.5191, 0.8601, 0.7706], ["O", 0.5799, 0.3755, 0.7788]]}, "structure_after_r2scan": {"lattice_angstrom": [[9.567, 5.524, 0.0], [-9.567, 5.524, 0.0], [0.0, 0.0, 45.499]], "sites_fractional": [["Ga", 0.9963, 0.4989, 0.618], ["Ga", 0.1643, 0.8284, 0.6088], ["Ga", 0.0009, 0.0056, 0.6179], ["Ga", 0.1648, 0.3406, 0.6171], ["Ga", 0.3379, 0.6696, 0.6158], ["Ga", 0.3315, 0.1632, 0.6196], ["Ga", 0.4912, 0.4917, 0.6156], ["Ga", 0.6691, 0.8358, 0.6184], ["Ga", 0.4996, 0.9977, 0.6176], ["Ga", 0.6678, 0.3351, 0.6165], ["Ga", 0.8295, 0.6627, 0.616], ["Ga", 0.8342, 0.1668, 0.6183], ["N", 0.1656, 0.6631, 0.6013], ["N", 0.3328, 0.9981, 0.6032], ["N", 0.1691, 0.1715, 0.604], ["N", 0.3321, 0.5008, 0.6014], ["N", 0.5048, 0.8377, 0.6022], ["N", 0.4971, 0.3272, 0.6031], ["N", 0.6622, 0.6639, 0.6031], ["N", 0.8341, 0.0004, 0.6026], ["N", 0.6645, 0.1654, 0.6033], ["N", 0.8324, 0.5, 0.6017], ["N", 0.9981, 0.8342, 0.6035], ["N", 0.9966, 0.3335, 0.6026], ["Ga", 0.1663, 0.6638, 0.5587], ["Ga", 0.3358, 0.0022, 0.5593], ["Ga", 0.1674, 0.1681, 0.5607], ["Ga", 0.3329, 0.4997, 0.5593], ["Ga", 0.5015, 0.8344, 0.5598], ["Ga", 0.4998, 0.3324, 0.5601], ["Ga", 0.6653, 0.6667, 0.5601], ["Ga", 0.8328, 0.0002, 0.5602], ["Ga", 0.667, 0.1665, 0.5603], ["Ga", 0.8334, 0.4996, 0.5595], ["Ga", 0.9976, 0.8338, 0.5592], ["Ga", 0.9993, 0.3329, 0.5601], ["N", 0.0, 0.5, 0.5455], ["N", 0.1667, 0.8333, 0.5455], ["N", 0.0, 0.0, 0.5455], ["N", 0.1667, 0.3333, 0.5455], ["N", 0.3333, 0.6667, 0.5455], ["N", 0.3333, 0.1667, 0.5455], ["N", 0.5, 0.5, 0.5455], ["N", 0.6667, 0.8333, 0.5455], ["N", 0.5, 0.0, 0.5455], ["N", 0.6667, 0.3333, 0.5455], ["N", 0.8333, 0.6667, 0.5455], ["N", 0.8333, 0.1667, 0.5455], ["Ga", 0.0, 0.5, 0.5025], ["Ga", 0.1667, 0.8333, 0.5025], ["Ga", 0.0, 0.0, 0.5025], ["Ga", 0.1667, 0.3333, 0.5025], ["Ga", 0.3333, 0.6667, 0.5025], ["Ga", 0.3333, 0.1667, 0.5025], ["Ga", 0.5, 0.5, 0.5025], ["Ga", 0.6667, 0.8333, 0.5025], ["Ga", 0.5, 0.0, 0.5025], ["Ga", 0.6667, 0.3333, 0.5025], ["Ga", 0.8333, 0.6667, 0.5025], ["Ga", 0.8333, 0.1667, 0.5025], ["N", 0.1667, 0.6667, 0.4884], ["N", 0.3333, 1.0, 0.4884], ["N", 0.1667, 0.1667, 0.4884], ["N", 0.3333, 0.5, 0.4884], ["N", 0.5, 0.8333, 0.4884], ["N", 0.5, 0.3333, 0.4884], ["N", 0.6667, 0.6667, 0.4884], ["N", 0.8333, 1.0, 0.4884], ["N", 0.6667, 0.1667, 0.4884], ["N", 0.8333, 0.5, 0.4884], ["N", 0.0, 0.8333, 0.4884], ["N", 1.0, 0.3333, 0.4884], ["Ga", 0.1667, 0.6667, 0.4454], ["Ga", 0.3333, 1.0, 0.4454], ["Ga", 0.1667, 0.1667, 0.4454], ["Ga", 0.3333, 0.5, 0.4454], ["Ga", 0.5, 0.8333, 0.4454], ["Ga", 0.5, 0.3333, 0.4454], ["Ga", 0.6667, 0.6667, 0.4454], ["Ga", 0.8333, 1.0, 0.4454], ["Ga", 0.6667, 0.1667, 0.4454], ["Ga", 0.8333, 0.5, 0.4454], ["Ga", 0.0, 0.8333, 0.4454], ["Ga", 1.0, 0.3333, 0.4454], ["N", 0.0, 0.5, 0.4314], ["N", 0.1667, 0.8333, 0.4314], ["N", 0.0, 0.0, 0.4314], ["N", 0.1667, 0.3333, 0.4314], ["N", 0.3333, 0.6667, 0.4314], ["N", 0.3333, 0.1667, 0.4314], ["N", 0.5, 0.5, 0.4314], ["N", 0.6667, 0.8333, 0.4314], ["N", 0.5, 0.0, 0.4314], ["N", 0.6667, 0.3333, 0.4314], ["N", 0.8333, 0.6667, 0.4314], ["N", 0.8333, 0.1667, 0.4314], ["Ga", 0.0, 0.5, 0.3883], ["Ga", 0.1667, 0.8333, 0.3883], ["Ga", 0.0, 0.0, 0.3883], ["Ga", 0.1667, 0.3333, 0.3883], ["Ga", 0.3333, 0.6667, 0.3883], ["Ga", 0.3333, 0.1667, 0.3883], ["Ga", 0.5, 0.5, 0.3883], ["Ga", 0.6667, 0.8333, 0.3883], ["Ga", 0.5, 0.0, 0.3883], ["Ga", 0.6667, 0.3333, 0.3883], ["Ga", 0.8333, 0.6667, 0.3883], ["Ga", 0.8333, 0.1667, 0.3883], ["N", 0.1667, 0.6667, 0.3743], ["N", 0.3333, 1.0, 0.3743], ["N", 0.1667, 0.1667, 0.3743], ["N", 0.3333, 0.5, 0.3743], ["N", 0.5, 0.8333, 0.3743], ["N", 0.5, 0.3333, 0.3743], ["N", 0.6667, 0.6667, 0.3743], ["N", 0.8333, 1.0, 0.3743], ["N", 0.6667, 0.1667, 0.3743], ["N", 0.8333, 0.5, 0.3743], ["N", 0.0, 0.8333, 0.3743], ["N", 1.0, 0.3333, 0.3743], ["H", 0.3333, 1.0, 0.3519], ["H", 0.1667, 0.1667, 0.3519], ["H", 0.3333, 0.5, 0.3519], ["H", 0.5, 0.8333, 0.3519], ["H", 0.6667, 0.6667, 0.3519], ["H", 0.6667, 0.1667, 0.3519], ["H", 0.8333, 0.5, 0.3519], ["H", 0.0, 0.8333, 0.3519], ["H", 1.0, 0.3333, 0.3519], ["Ga", 0.0005, 0.5009, 0.0065], ["Ga", 0.1726, 0.8349, 0.9973], ["Ga", 0.999, 0.9974, 0.9975], ["Ga", 0.172, 0.3402, 0.9996], ["Ga", 0.3362, 0.6634, 0.9996], ["Ga", 0.3236, 0.1636, 0.9987], ["Ga", 0.4987, 0.4939, 0.9985], ["Ga", 0.6646, 0.8327, 0.0102], ["Ga", 0.5036, 0.0057, 0.9989], ["Ga", 0.6652, 0.3334, 0.9968], ["Ga", 0.8404, 0.6734, 0.9994], ["Ga", 0.8404, 0.1678, 0.9974], ["N", 0.1705, 0.667, 0.0139], ["N", 0.3348, 0.0018, 0.0136], ["N", 0.1595, 0.1676, 0.0142], ["N", 0.3394, 0.5015, 0.0146], ["N", 0.4976, 0.8343, 0.015], ["N", 0.4974, 0.3289, 0.0133], ["N", 0.6675, 0.6642, 0.0136], ["N", 0.8344, 0.999, 0.0148], ["N", 0.6731, 0.171, 0.0133], ["N", 0.8332, 0.5028, 0.0135], ["N", 0.006, 0.8352, 0.0137], ["N", 0.0034, 0.3357, 0.0144], ["Ga", 0.1684, 0.6687, 0.0572], ["Ga", 0.3334, 0.0008, 0.0562], ["Ga", 0.1659, 0.1667, 0.0565], ["Ga", 0.3341, 0.4997, 0.0569], ["Ga", 0.4971, 0.8341, 0.058], ["Ga", 0.4991, 0.3316, 0.056], ["Ga", 0.6664, 0.6633, 0.0576], ["Ga", 0.8368, 0.003, 0.0577], ["Ga", 0.6677, 0.1677, 0.0559], ["Ga", 0.8313, 0.4995, 0.0571], ["Ga", 0.0017, 0.8345, 0.0563], ["Ga", 0.0006, 0.332, 0.0574], ["N", 0.0, 0.5, 0.0711], ["N", 0.1667, 0.8333, 0.0711], ["N", 0.0, 0.0, 0.0711], ["N", 0.1667, 0.3333, 0.0711], ["N", 0.3333, 0.6667, 0.0711], ["N", 0.3333, 0.1667, 0.0711], ["N", 0.5, 0.5, 0.0711], ["N", 0.6667, 0.8333, 0.0711], ["N", 0.5, 0.0, 0.0711], ["N", 0.6667, 0.3333, 0.0711], ["N", 0.8333, 0.6667, 0.0711], ["N", 0.8333, 0.1667, 0.0711], ["Ga", 0.0, 0.5, 0.1142], ["Ga", 0.1667, 0.8333, 0.1142], ["Ga", 0.0, 0.0, 0.1142], ["Ga", 0.1667, 0.3333, 0.1142], ["Ga", 0.3333, 0.6667, 0.1142], ["Ga", 0.3333, 0.1667, 0.1142], ["Ga", 0.5, 0.5, 0.1142], ["Ga", 0.6667, 0.8333, 0.1142], ["Ga", 0.5, 0.0, 0.1142], ["Ga", 0.6667, 0.3333, 0.1142], ["Ga", 0.8333, 0.6667, 0.1142], ["Ga", 0.8333, 0.1667, 0.1142], ["N", 0.1667, 0.6667, 0.1282], ["N", 0.3333, 1.0, 0.1282], ["N", 0.1667, 0.1667, 0.1282], ["N", 0.3333, 0.5, 0.1282], ["N", 0.5, 0.8333, 0.1282], ["N", 0.5, 0.3333, 0.1282], ["N", 0.6667, 0.6667, 0.1282], ["N", 0.8333, 1.0, 0.1282], ["N", 0.6667, 0.1667, 0.1282], ["N", 0.8333, 0.5, 0.1282], ["N", 0.0, 0.8333, 0.1282], ["N", 1.0, 0.3333, 0.1282], ["Ga", 0.1667, 0.6667, 0.1712], ["Ga", 0.3333, 1.0, 0.1712], ["Ga", 0.1667, 0.1667, 0.1712], ["Ga", 0.3333, 0.5, 0.1712], ["Ga", 0.5, 0.8333, 0.1712], ["Ga", 0.5, 0.3333, 0.1712], ["Ga", 0.6667, 0.6667, 0.1712], ["Ga", 0.8333, 1.0, 0.1712], ["Ga", 0.6667, 0.1667, 0.1712], ["Ga", 0.8333, 0.5, 0.1712], ["Ga", 0.0, 0.8333, 0.1712], ["Ga", 1.0, 0.3333, 0.1712], ["N", 0.0, 0.5, 0.1853], ["N", 0.1667, 0.8333, 0.1853], ["N", 0.0, 0.0, 0.1853], ["N", 0.1667, 0.3333, 0.1853], ["N", 0.3333, 0.6667, 0.1853], ["N", 0.3333, 0.1667, 0.1853], ["N", 0.5, 0.5, 0.1853], ["N", 0.6667, 0.8333, 0.1853], ["N", 0.5, 0.0, 0.1853], ["N", 0.6667, 0.3333, 0.1853], ["N", 0.8333, 0.6667, 0.1853], ["N", 0.8333, 0.1667, 0.1853], ["Ga", 0.0, 0.5, 0.2283], ["Ga", 0.1667, 0.8333, 0.2283], ["Ga", 0.0, 0.0, 0.2283], ["Ga", 0.1667, 0.3333, 0.2283], ["Ga", 0.3333, 0.6667, 0.2283], ["Ga", 0.3333, 0.1667, 0.2283], ["Ga", 0.5, 0.5, 0.2283], ["Ga", 0.6667, 0.8333, 0.2283], ["Ga", 0.5, 0.0, 0.2283], ["Ga", 0.6667, 0.3333, 0.2283], ["Ga", 0.8333, 0.6667, 0.2283], ["Ga", 0.8333, 0.1667, 0.2283], ["N", 0.1667, 0.6667, 0.2424], ["N", 0.3333, 1.0, 0.2424], ["N", 0.1667, 0.1667, 0.2424], ["N", 0.3333, 0.5, 0.2424], ["N", 0.5, 0.8333, 0.2424], ["N", 0.5, 0.3333, 0.2424], ["N", 0.6667, 0.6667, 0.2424], ["N", 0.8333, 1.0, 0.2424], ["N", 0.6667, 0.1667, 0.2424], ["N", 0.8333, 0.5, 0.2424], ["N", 0.0, 0.8333, 0.2424], ["N", 1.0, 0.3333, 0.2424], ["H", 0.3333, 1.0, 0.2648], ["H", 0.1667, 0.1667, 0.2648], ["H", 0.3333, 0.5, 0.2648], ["H", 0.5, 0.8333, 0.2648], ["H", 0.6667, 0.6667, 0.2648], ["H", 0.6667, 0.1667, 0.2648], ["H", 0.8333, 0.5, 0.2648], ["H", 0.0, 0.8333, 0.2648], ["H", 1.0, 0.3333, 0.2648], ["Zr", 0.501, 0.8238, 0.6847], ["Zr", 0.8426, 0.514, 0.6843], ["Zr", 0.3659, 0.347, 0.8514], ["O", 0.7272, 0.3192, 0.7134], ["Zr", 0.365, 0.5222, 0.927], ["O", 0.1432, 0.039, 0.7106], ["Zr", 0.3763, 0.3591, 0.7703], ["Zr", 0.3347, 0.649, 0.867], ["Zr", 0.3735, 0.9209, 0.7701], ["O", 0.8037, 0.6102, 0.7656], ["O", 0.1929, 0.3706, 0.9595], ["O", 0.3142, 0.9723, 0.8093], ["O", 0.4323, 0.8552, 0.8577], ["O", 0.0089, 0.6387, 0.712], ["O", 0.0055, 0.3497, 0.8201], ["N", 0.1527, 0.2653, 0.8539], ["Zr", 0.6715, 0.1687, 0.6796], ["O", 0.3602, 0.6687, 0.96], ["O", 0.617, 0.7879, 0.846], ["O", 0.942, 0.6877, 0.9044], ["O", 0.3436, 0.6219, 0.8203], ["O", 0.998, 0.0171, 0.6579], ["O", 0.1722, 0.3812, 0.6569], ["N", 0.8243, 0.8953, 0.7278], ["Zr", 0.139, 0.5515, 0.8037], ["O", 0.192, 0.4904, 0.898], ["Zr", 0.7867, 0.2018, 0.8113], ["O", 0.0001, 0.644, 0.8076], ["Zr", 0.0968, 0.8703, 0.811], ["O", 0.7587, 0.372, 0.8216], ["O", 0.3378, 0.9535, 0.9017], ["O", 0.4879, 0.5735, 0.7657], ["O", 0.2692, 0.1493, 0.9605], ["Zr", 0.7153, 0.9836, 0.7552], ["Zr", 0.3432, 0.6283, 0.7427], ["O", 0.6354, 0.1273, 0.7735], ["Zr", 0.3696, 0.995, 0.8549], ["O", 0.1458, 0.8344, 0.8544], ["Zr", 0.0291, 0.0057, 0.7452], ["N", 0.9775, 0.9769, 0.9563], ["O", 0.1327, 0.5773, 0.8512], ["La", 0.4032, 0.184, 0.9199], ["N", 0.8605, 0.1122, 0.8451], ["La", 0.2602, 0.9401, 0.6932], ["N", 0.3465, 0.6926, 0.6559], ["N", 0.4283, 0.2091, 0.8636], ["O", 0.6679, 0.0161, 0.7098], ["La", 0.2543, 0.2718, 0.6892], ["O", 0.6306, 0.2179, 0.9024], ["O", 0.302, 0.2739, 0.8098], ["Zr", 0.5703, 0.2413, 0.7446], ["La", 0.7408, 0.888, 0.9349], ["Zr", 0.6535, 0.3005, 0.8639], ["N", 0.2047, 0.4578, 0.718], ["Zr", 0.6655, 0.9807, 0.8643], ["O", 0.1141, 0.03, 0.9053], ["Zr", 0.0141, 0.6559, 0.7555], ["O", 0.4972, 0.0007, 0.6602], ["N", 0.6732, 0.8313, 0.6604], ["N", 0.8671, 0.1647, 0.9569], ["N", 0.1806, 0.8198, 0.9563], ["N", 0.6735, 0.3463, 0.9555], ["Zr", 0.6901, 0.6909, 0.7419], ["O", 0.3161, 0.1315, 0.6595], ["Zr", 0.1781, 0.5504, 0.6791], ["Zr", 0.626, 0.6332, 0.676], ["O", 0.677, 0.0143, 0.9076], ["Zr", 0.0968, 0.1839, 0.9368], ["O", 0.4368, 0.5385, 0.8748], ["Zr", 0.7355, 0.5233, 0.8055], ["O", 0.1548, 0.2042, 0.7632], ["O", 0.6203, 0.6575, 0.9162], ["N", 0.4148, 0.0441, 0.7335], ["Zr", 0.0762, 0.1937, 0.8101], ["O", 0.6872, 0.3398, 0.6572], ["N", 0.5196, 0.0037, 0.9578], ["O", 0.8147, 0.874, 0.8853], ["O", 0.3179, 0.7494, 0.7102], ["O", 0.6526, 0.4705, 0.8901], ["N", 0.0009, 0.5252, 0.6586], ["O", 0.7128, 0.8146, 0.7808], ["O", 0.5112, 0.4934, 0.9579], ["Zr", 0.7001, 0.1721, 0.9393], ["N", 0.5691, 0.5336, 0.8258], ["Zr", 0.8599, 0.0193, 0.6847], ["O", 0.2189, 0.4477, 0.7764], ["Zr", 0.3615, 0.8422, 0.9351], ["O", 0.8075, 0.6419, 0.6563], ["N", 0.8906, 0.1326, 0.7772], ["Zr", 0.9812, 0.6331, 0.8652], ["O", 0.98, 0.4494, 0.7655], ["O", 0.8276, 0.652, 0.8455], ["N", 0.0854, 0.8711, 0.7649], ["O", 0.8431, 0.6859, 0.9585], ["O", 0.9865, 0.1879, 0.9011], ["Zr", 0.6938, 0.5239, 0.9341], ["Zr", 0.5445, 0.6911, 0.8068], ["O", 0.4739, 0.4694, 0.6563], ["Zr", 0.0496, 0.3221, 0.7475], ["N", 0.033, 0.0018, 0.8252], ["Zr", 0.0444, 0.854, 0.9331], ["O", 0.9932, 0.1735, 0.7145], ["O", 0.4177, 0.7272, 0.9078], ["N", 0.8218, 0.1571, 0.6596], ["N", 0.5328, 0.6848, 0.7119], ["O", 0.4203, 0.3053, 0.7313], ["N", 0.6096, 0.1112, 0.8425], ["N", 0.2233, 0.705, 0.7685], ["O", 0.301, 0.3232, 0.9128], ["Zr", 0.0304, 0.3481, 0.8706], ["O", 0.7173, 0.5806, 0.7089], ["Zr", 0.6666, 0.6565, 0.8708], ["Zr", 0.9983, 0.0448, 0.8689], ["O", 0.8832, 0.4173, 0.8744], ["O", 0.5035, 0.8395, 0.7685], ["O", 0.5625, 0.3558, 0.7796]]}, "definitions": "The barrier for holes is the channel's valence edge less the insulator's, and that for electrons is the insulator's conduction edge less the channel's. By our own rule, the glass's valence edge passes over one filled level for every 20 anions, which in oxides usually puts it 0.2 to 0.7 eV under the highest, and with nitrogen can put it further. Its conduction edge passes over up to as many empty levels that are spread over fewer than ten atoms.", "run_times": ["r²SCAN and HSE06 on the channel's crystal (4 atoms): 11 s on 16 vCPUs (Intel Xeon).", "melt, quench and vibrations of the glass with PET-MAD, 6 runs (105 atoms): 1,025 to 2,297 s each on 4 vCPUs (AMD EPYC, Intel Xeon).", "r²SCAN relaxation of the glass in the DFT code, 6 runs (105 atoms): 281 to 711 s each on 16 vCPUs (AMD EPYC, Intel Xeon).", "levels of the glass in the DFT code, once with HSE06 and twice with dielectric-dependent PBE0, 6 runs (105 atoms): 314 to 568 s each on 16 vCPUs (AMD EPYC, Intel Xeon).", "melt and quench of the insulator on the channel with PET-MAD, 10 runs (284 atoms): 699 to 1,599 s each on 16 vCPUs (AMD EPYC, Intel Xeon).", "r²SCAN relaxation of the stack in the DFT code, 10 runs (374 atoms): 461 to 2,555 s each on 16 vCPUs (AMD EPYC, Intel Xeon)."]}